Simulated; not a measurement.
{"formula": "Ta4FePt", "space_group": "P4/mcc", "property": "Bader charges", "method": {"name": "r²SCAN, with Bader's analysis of the density", "program": "our DFT code", "known_error": "In our tests on over 100 crystals, our DFT code's and VASP's mean charges of an element differed by 0.01 e in the median, and by about 0.3 e at most, in perchlorates, where our DFT code's match a calculation with all the electrons."}, "notes": ["A Bader charge is not an oxidation state: in a salt it's usually smaller, and in an alloy it also counts how the atoms share the space.", "Our own script averages the atoms' charges, and gives any maximum of the density on a bond between two like atoms of a non-metal or metalloid to those atoms.", "Electrons between the atoms, as in an electride, count as an atom's unless the density has a maximum there.", "The values leave out spin–orbit coupling.", "The remaining notes are on the crystal's structure and ground state.", "r²SCAN puts the magnetic metals Cr, Fe and Co too low in energy beside many of their compounds, so one that has been made can seem unstable, most of all where that element is among its competing phases.", "r²SCAN can give a metal moments that are too large, or that the real one lacks, and can choose the wrong order."], "structure": {"cell": {"a": 6.263, "c": 5.082}, "sites": [["Ta", "8m", 0.1486, 0.3315, 0], ["Fe", "2a", 0, 0, 0.25], ["Pt", "2c", 0.5, 0.5, 0.25]], "relaxed_in": "r²SCAN", "starting_structure": "a calculated one from the Alexandria database"}, "values": {"mean_charges_e": {"Ta": 0.75, "Fe": -1.32, "Pt": -1.68}, "mean_basin_volumes_Å3": {"Ta": 16.3, "Fe": 14.8, "Pt": 19.8}}, "ground_state": {"method": "r²SCAN", "program": "our DFT code", "energy_above_hull_meV_per_atom": 95, "magnetic_order": "ferromagnetic"}, "run_times": {"this_property": ["Our DFT code, r²SCAN single point with Bader charges (12 atoms, 432 k-points, spin-polarised): 49 s on 16 vCPUs (AMD EPYC)."]}}